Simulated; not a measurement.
{"material": "amorphous Mg₀.₆Al₀.₄O₁.₀₃N₀.₁₁ on GaN", "family": "amorphous insulators on GaN and silicon carbide", "design": {"channel": "GaN", "host": "Mg", "guest": "Al", "share": 0.4, "nitrogen": 0.1}, "what": "one periodic stack of amorphous Mg₀.₆Al₀.₄O₁.₀₃N₀.₁₁ and GaN(0001), with two interfaces", "formula": "Al26Ga120Mg39H18N128O75", "method": "Quenched from the melt with the learned potential PET-MAD, and partly relaxed in r²SCAN with the channel's inner planes held. The barriers use this stack's line-up, HSE06 edges for the channel, and dielectric-dependent PBE0 edges for the vibrating glass. The channel is two mirrored halves, whose backs are capped with hydrogen and face each other across a gap.", "check_against_measurements": {"summary": "Barriers for holes were compared with 18 photoemission values from three groups, mostly of simple oxides on GaN. A change of insulator within one group's values was 0.63 eV off, against 1.03 eV for predicting no change, but among the metal oxides alone it was hardly better than predicting no change. Barriers for electrons failed the same check (1.6 eV off, no better than no change), and oxynitrides, the interface's own dipole and the other properties are unchecked.", "properties": {"barrier for holes": {"bar": "missed, with an error in a change of 0.63 eV, where 0.5 was allowed and predicting no change gives 1.03", "least_change_taken_as_resolved": "0.65 eV"}}, "failed": {"barrier for electrons": "an error in a change of 1.63 eV, against a bar of 0.50 and 1.60 for predicting no change"}}, "known_limit": "Against 12 measured cases on GaN and SiC, ten of this method's conduction edges were within about 0.8 eV, as often high as low. MgO's was about 3 eV too low, and that of an oxide of Al and Ti 1.5 eV too high. So a change in the barrier for electrons between insulators was no better than predicting none.", "caveats": ["By our own rule, a cell is partly crystallised if its cations' strongest Bragg peak is over half a perfect crystal's. Glassy ones have 0.15 to 0.4 of it, and some lie between.", "The hybrid's gaps of these glasses can miss those of real films by about 2 eV either way. Silica's is 9.9 eV against a measured 8.9 (Afanas'ev and Stesmans, 2000), and MgO's barriers on GaN are 2.3 eV for holes and 0.1 for electrons, against a measured 1.2 and 2.8 (Supardan and colleagues, 2019)."], "why_null": "On GaN, this method put the conduction edge about 3 eV too low for MgO, and 1.5 eV too high for an oxide of Al and Ti, so it gives no barrier for electrons for insulators like those.", "against_photoemission": "This very pair wasn't compared. In the check's MgO on GaN, the insulator's conduction edge over the channel's valence edge is 2.91 eV below one group's measured value, and the barrier for holes is 1.12 eV above one group's measured value. Nitrogen moves the valence edge, and this design may miss by another amount.", "quench_ps": 14.1, "partly_crystallised": false, "strongest_bragg_peak_of_the_cations": 0.446, "barriers_ev": {"electrons": null, "holes": 0.781}, "r2scan_gap_at_one_k_point_ev": 1.179, "largest_force_left_ev_angstrom": 0.093, "structure_from_learned_potential": {"lattice_angstrom": [[9.567, 5.524, 0.0], [-9.567, 5.524, 0.0], [0.0, 0.0, 46.385]], "sites_fractional": [["Ga", 0.005, 0.4997, 0.6057], ["Ga", 0.1663, 0.8342, 0.6067], ["Ga", 0.0037, 0.0031, 0.6023], ["Ga", 0.1745, 0.3399, 0.6017], ["Ga", 0.342, 0.6706, 0.6059], ["Ga", 0.3398, 0.1693, 0.6043], ["Ga", 0.5065, 0.5049, 0.6051], ["Ga", 0.6737, 0.8393, 0.6056], ["Ga", 0.501, 0.0026, 0.6087], ["Ga", 0.6712, 0.3337, 0.6051], ["Ga", 0.8367, 0.6666, 0.6036], ["Ga", 0.8353, 0.1688, 0.6025], ["N", 0.1708, 0.6687, 0.5928], ["N", 0.3329, 0.9986, 0.5921], ["N", 0.1729, 0.17, 0.5906], ["N", 0.3417, 0.5059, 0.5903], ["N", 0.5056, 0.8387, 0.592], ["N", 0.5054, 0.3369, 0.5912], ["N", 0.6719, 0.6709, 0.5911], ["N", 0.8378, 0.0033, 0.5901], ["N", 0.6664, 0.1663, 0.5909], ["N", 0.8393, 0.5004, 0.5914], ["N", 0.0029, 0.8346, 0.5906], ["N", 0.0045, 0.3367, 0.5901], ["Ga", 0.1674, 0.6671, 0.5497], ["Ga", 0.3336, 0.9992, 0.5496], ["Ga", 0.1679, 0.1669, 0.5484], ["Ga", 0.3353, 0.5018, 0.5485], ["Ga", 0.5009, 0.8348, 0.5498], ["Ga", 0.5009, 0.3341, 0.549], ["Ga", 0.667, 0.6675, 0.549], ["Ga", 0.8331, 0.9998, 0.5483], ["Ga", 0.6654, 0.1659, 0.5491], ["Ga", 0.8341, 0.4995, 0.549], ["Ga", 0.0009, 0.8331, 0.5486], ["Ga", 0.0002, 0.3341, 0.5482], ["N", 0.0, 0.5, 0.5351], ["N", 0.1667, 0.8333, 0.5351], ["N", 0.0, 0.0, 0.5351], ["N", 0.1667, 0.3333, 0.5351], ["N", 0.3333, 0.6667, 0.5351], ["N", 0.3333, 0.1667, 0.5351], ["N", 0.5, 0.5, 0.5351], ["N", 0.6667, 0.8333, 0.5351], ["N", 0.5, 0.0, 0.5351], ["N", 0.6667, 0.3333, 0.5351], ["N", 0.8333, 0.6667, 0.5351], ["N", 0.8333, 0.1667, 0.5351], ["Ga", 0.0, 0.5, 0.4929], ["Ga", 0.1667, 0.8333, 0.4929], ["Ga", 0.0, 0.0, 0.4929], ["Ga", 0.1667, 0.3333, 0.4929], ["Ga", 0.3333, 0.6667, 0.4929], ["Ga", 0.3333, 0.1667, 0.4929], ["Ga", 0.5, 0.5, 0.4929], ["Ga", 0.6667, 0.8333, 0.4929], ["Ga", 0.5, 0.0, 0.4929], ["Ga", 0.6667, 0.3333, 0.4929], ["Ga", 0.8333, 0.6667, 0.4929], ["Ga", 0.8333, 0.1667, 0.4929], ["N", 0.1667, 0.6667, 0.4791], ["N", 0.3333, 1.0, 0.4791], ["N", 0.1667, 0.1667, 0.4791], ["N", 0.3333, 0.5, 0.4791], ["N", 0.5, 0.8333, 0.4791], ["N", 0.5, 0.3333, 0.4791], ["N", 0.6667, 0.6667, 0.4791], ["N", 0.8333, 1.0, 0.4791], ["N", 0.6667, 0.1667, 0.4791], ["N", 0.8333, 0.5, 0.4791], ["N", 0.0, 0.8333, 0.4791], ["N", 1.0, 0.3333, 0.4791], ["Ga", 0.1667, 0.6667, 0.4369], ["Ga", 0.3333, 1.0, 0.4369], ["Ga", 0.1667, 0.1667, 0.4369], ["Ga", 0.3333, 0.5, 0.4369], ["Ga", 0.5, 0.8333, 0.4369], ["Ga", 0.5, 0.3333, 0.4369], ["Ga", 0.6667, 0.6667, 0.4369], ["Ga", 0.8333, 1.0, 0.4369], ["Ga", 0.6667, 0.1667, 0.4369], ["Ga", 0.8333, 0.5, 0.4369], ["Ga", 0.0, 0.8333, 0.4369], ["Ga", 1.0, 0.3333, 0.4369], ["N", 0.0, 0.5, 0.4231], ["N", 0.1667, 0.8333, 0.4231], ["N", 0.0, 0.0, 0.4231], ["N", 0.1667, 0.3333, 0.4231], ["N", 0.3333, 0.6667, 0.4231], ["N", 0.3333, 0.1667, 0.4231], ["N", 0.5, 0.5, 0.4231], ["N", 0.6667, 0.8333, 0.4231], ["N", 0.5, 0.0, 0.4231], ["N", 0.6667, 0.3333, 0.4231], ["N", 0.8333, 0.6667, 0.4231], ["N", 0.8333, 0.1667, 0.4231], ["Ga", 0.0, 0.5, 0.3809], ["Ga", 0.1667, 0.8333, 0.3809], ["Ga", 0.0, 0.0, 0.3809], ["Ga", 0.1667, 0.3333, 0.3809], ["Ga", 0.3333, 0.6667, 0.3809], ["Ga", 0.3333, 0.1667, 0.3809], ["Ga", 0.5, 0.5, 0.3809], ["Ga", 0.6667, 0.8333, 0.3809], ["Ga", 0.5, 0.0, 0.3809], ["Ga", 0.6667, 0.3333, 0.3809], ["Ga", 0.8333, 0.6667, 0.3809], ["Ga", 0.8333, 0.1667, 0.3809], ["N", 0.1667, 0.6667, 0.3671], ["N", 0.3333, 1.0, 0.3671], ["N", 0.1667, 0.1667, 0.3671], ["N", 0.3333, 0.5, 0.3671], ["N", 0.5, 0.8333, 0.3671], ["N", 0.5, 0.3333, 0.3671], ["N", 0.6667, 0.6667, 0.3671], ["N", 0.8333, 1.0, 0.3671], ["N", 0.6667, 0.1667, 0.3671], ["N", 0.8333, 0.5, 0.3671], ["N", 0.0, 0.8333, 0.3671], ["N", 1.0, 0.3333, 0.3671], ["H", 0.3333, 1.0, 0.3451], ["H", 0.1667, 0.1667, 0.3451], ["H", 0.3333, 0.5, 0.3451], ["H", 0.5, 0.8333, 0.3451], ["H", 0.6667, 0.6667, 0.3451], ["H", 0.6667, 0.1667, 0.3451], ["H", 0.8333, 0.5, 0.3451], ["H", 0.0, 0.8333, 0.3451], ["H", 1.0, 0.3333, 0.3451], ["Ga", 0.0079, 0.5012, 0.0007], ["Ga", 0.1657, 0.8275, 0.9967], ["Ga", 0.0041, 0.0006, 0.0018], ["Ga", 0.1684, 0.3346, 0.9998], ["Ga", 0.3398, 0.67, 0.0005], ["Ga", 0.3333, 0.1649, 0.0006], ["Ga", 0.4982, 0.5019, 0.0006], ["Ga", 0.6715, 0.838, 0.0024], ["Ga", 0.5032, 0.0044, 0.0006], ["Ga", 0.6692, 0.3333, 0.0026], ["Ga", 0.8342, 0.6685, 0.0017], ["Ga", 0.8374, 0.1683, 0.0], ["N", 0.1736, 0.6704, 0.0136], ["N", 0.3321, 0.9953, 0.0127], ["N", 0.1694, 0.1692, 0.0142], ["N", 0.3333, 0.5013, 0.0142], ["N", 0.5049, 0.8388, 0.0141], ["N", 0.5016, 0.3351, 0.0137], ["N", 0.6652, 0.6688, 0.0144], ["N", 0.837, 0.0022, 0.0145], ["N", 0.6697, 0.1671, 0.0144], ["N", 0.8366, 0.5005, 0.0144], ["N", 0.0047, 0.8331, 0.0138], ["N", 0.0015, 0.3317, 0.0148], ["Ga", 0.1676, 0.6679, 0.0557], ["Ga", 0.3324, 0.9984, 0.0554], ["Ga", 0.1672, 0.1677, 0.0562], ["Ga", 0.3328, 0.4999, 0.0561], ["Ga", 0.5003, 0.8339, 0.0563], ["Ga", 0.4999, 0.3336, 0.0561], ["Ga", 0.6663, 0.6666, 0.0565], ["Ga", 0.8341, 0.0008, 0.0566], ["Ga", 0.6673, 0.1664, 0.0565], ["Ga", 0.8343, 0.5001, 0.0563], ["Ga", 0.0016, 0.8333, 0.0559], ["Ga", 0.0004, 0.3332, 0.0562], ["N", 0.0, 0.5, 0.0698], ["N", 0.1667, 0.8333, 0.0698], ["N", 0.0, 0.0, 0.0698], ["N", 0.1667, 0.3333, 0.0698], ["N", 0.3333, 0.6667, 0.0698], ["N", 0.3333, 0.1667, 0.0698], ["N", 0.5, 0.5, 0.0698], ["N", 0.6667, 0.8333, 0.0698], ["N", 0.5, 0.0, 0.0698], ["N", 0.6667, 0.3333, 0.0698], ["N", 0.8333, 0.6667, 0.0698], ["N", 0.8333, 0.1667, 0.0698], ["Ga", 0.0, 0.5, 0.112], ["Ga", 0.1667, 0.8333, 0.112], ["Ga", 0.0, 0.0, 0.112], ["Ga", 0.1667, 0.3333, 0.112], ["Ga", 0.3333, 0.6667, 0.112], ["Ga", 0.3333, 0.1667, 0.112], ["Ga", 0.5, 0.5, 0.112], ["Ga", 0.6667, 0.8333, 0.112], ["Ga", 0.5, 0.0, 0.112], ["Ga", 0.6667, 0.3333, 0.112], ["Ga", 0.8333, 0.6667, 0.112], ["Ga", 0.8333, 0.1667, 0.112], ["N", 0.1667, 0.6667, 0.1258], ["N", 0.3333, 1.0, 0.1258], ["N", 0.1667, 0.1667, 0.1258], ["N", 0.3333, 0.5, 0.1258], ["N", 0.5, 0.8333, 0.1258], ["N", 0.5, 0.3333, 0.1258], ["N", 0.6667, 0.6667, 0.1258], ["N", 0.8333, 1.0, 0.1258], ["N", 0.6667, 0.1667, 0.1258], ["N", 0.8333, 0.5, 0.1258], ["N", 0.0, 0.8333, 0.1258], ["N", 1.0, 0.3333, 0.1258], ["Ga", 0.1667, 0.6667, 0.168], ["Ga", 0.3333, 1.0, 0.168], ["Ga", 0.1667, 0.1667, 0.168], ["Ga", 0.3333, 0.5, 0.168], ["Ga", 0.5, 0.8333, 0.168], ["Ga", 0.5, 0.3333, 0.168], ["Ga", 0.6667, 0.6667, 0.168], ["Ga", 0.8333, 1.0, 0.168], ["Ga", 0.6667, 0.1667, 0.168], ["Ga", 0.8333, 0.5, 0.168], ["Ga", 0.0, 0.8333, 0.168], ["Ga", 1.0, 0.3333, 0.168], ["N", 0.0, 0.5, 0.1818], ["N", 0.1667, 0.8333, 0.1818], ["N", 0.0, 0.0, 0.1818], ["N", 0.1667, 0.3333, 0.1818], ["N", 0.3333, 0.6667, 0.1818], ["N", 0.3333, 0.1667, 0.1818], ["N", 0.5, 0.5, 0.1818], ["N", 0.6667, 0.8333, 0.1818], ["N", 0.5, 0.0, 0.1818], ["N", 0.6667, 0.3333, 0.1818], ["N", 0.8333, 0.6667, 0.1818], ["N", 0.8333, 0.1667, 0.1818], ["Ga", 0.0, 0.5, 0.224], ["Ga", 0.1667, 0.8333, 0.224], ["Ga", 0.0, 0.0, 0.224], ["Ga", 0.1667, 0.3333, 0.224], ["Ga", 0.3333, 0.6667, 0.224], ["Ga", 0.3333, 0.1667, 0.224], ["Ga", 0.5, 0.5, 0.224], ["Ga", 0.6667, 0.8333, 0.224], ["Ga", 0.5, 0.0, 0.224], ["Ga", 0.6667, 0.3333, 0.224], ["Ga", 0.8333, 0.6667, 0.224], ["Ga", 0.8333, 0.1667, 0.224], ["N", 0.1667, 0.6667, 0.2378], ["N", 0.3333, 1.0, 0.2378], ["N", 0.1667, 0.1667, 0.2378], ["N", 0.3333, 0.5, 0.2378], ["N", 0.5, 0.8333, 0.2378], ["N", 0.5, 0.3333, 0.2378], ["N", 0.6667, 0.6667, 0.2378], ["N", 0.8333, 1.0, 0.2378], ["N", 0.6667, 0.1667, 0.2378], ["N", 0.8333, 0.5, 0.2378], ["N", 0.0, 0.8333, 0.2378], ["N", 1.0, 0.3333, 0.2378], ["H", 0.3333, 1.0, 0.2598], ["H", 0.1667, 0.1667, 0.2598], ["H", 0.3333, 0.5, 0.2598], ["H", 0.5, 0.8333, 0.2598], ["H", 0.6667, 0.6667, 0.2598], ["H", 0.6667, 0.1667, 0.2598], ["H", 0.8333, 0.5, 0.2598], ["H", 0.0, 0.8333, 0.2598], ["H", 1.0, 0.3333, 0.2598], ["Mg", 0.8776, 0.3151, 0.7774], ["Mg", 0.1227, 0.0988, 0.8215], ["O", 0.8044, 0.6461, 0.9633], ["Mg", 0.5115, 0.1121, 0.7977], ["Mg", 0.5718, 0.5568, 0.7233], ["Al", 0.2198, 0.8505, 0.7072], ["O", 0.3937, 0.9022, 0.7957], ["Mg", 0.3188, 0.5111, 0.9384], ["Al", 0.0033, 0.3382, 0.9469], ["O", 0.6802, 0.3402, 0.645], ["Mg", 0.5956, 0.074, 0.8763], ["Al", 0.0995, 0.6506, 0.9348], ["O", 0.1497, 0.5181, 0.8056], ["O", 0.2228, 0.9936, 0.8325], ["Mg", 0.8374, 0.4977, 0.6645], ["O", 0.2762, 0.6602, 0.754], ["Mg", 0.8588, 0.1654, 0.7129], ["O", 0.3802, 0.9564, 0.8802], ["Al", 0.3698, 0.0759, 0.8555], ["O", 0.1525, 0.8153, 0.9555], ["Mg", 0.4032, 0.3538, 0.8316], ["O", 0.1301, 0.8128, 0.6474], ["Al", 0.6992, 0.9962, 0.7709], ["Al", 0.3957, 0.0756, 0.6672], ["N", 0.8698, 0.8463, 0.6882], ["Al", 0.0134, 0.3162, 0.6581], ["Al", 0.8184, 0.5443, 0.7743], ["O", 0.2578, 0.4068, 0.8986], ["O", 0.6652, 0.4275, 0.7524], ["N", 0.7451, 0.5041, 0.8663], ["O", 0.665, 0.3163, 0.9608], ["Mg", 0.9159, 0.1915, 0.8756], ["Mg", 0.8667, 0.6799, 0.8938], ["O", 0.6832, 0.6671, 0.9049], ["O", 0.4886, 0.5134, 0.8563], ["Al", 0.1512, 0.2977, 0.711], ["O", 0.7239, 0.6097, 0.7961], ["O", 0.4458, 0.6481, 0.8062], ["Al", 0.3845, 0.8457, 0.7603], ["Mg", 0.3041, 0.7314, 0.8196], ["Mg", 0.8402, 0.4059, 0.8909], ["Mg", 0.3429, 0.1935, 0.7158], ["O", 0.9304, 0.4844, 0.7543], ["Mg", 0.6911, 0.859, 0.8883], ["O", 0.7149, 0.0058, 0.6897], ["O", 0.4814, 0.3703, 0.9084], ["Al", 0.5206, 0.8504, 0.9465], ["N", 0.8424, 0.1663, 0.9579], ["O", 0.5186, 0.6708, 0.6968], ["Mg", 0.8333, 0.4999, 0.951], ["O", 0.5149, 0.5138, 0.6451], ["O", 0.6782, 0.772, 0.8506], ["O", 0.8549, 0.4521, 0.8079], ["O", 0.5184, 0.3164, 0.8058], ["Mg", 0.3482, 0.6537, 0.7149], ["O", 0.8768, 0.9838, 0.9092], ["Mg", 0.7629, 0.6607, 0.8355], ["Al", 0.0178, 0.1521, 0.7613], ["O", 0.6922, 0.5175, 0.6943], ["Al", 0.6832, 0.1747, 0.944], ["O", 0.402, 0.183, 0.7568], ["Mg", 0.8085, 0.9566, 0.8334], ["Mg", 0.1833, 0.6679, 0.6636], ["O", 0.685, 0.8562, 0.9585], ["Mg", 0.0089, 0.4568, 0.718], ["O", 0.345, 0.2189, 0.8629], ["O", 0.5252, 0.8504, 0.909], ["O", 0.8278, 0.3246, 0.6974], ["O", 0.0098, 0.4826, 0.6483], ["Al", 0.5004, 0.3556, 0.7699], ["O", 0.6883, 0.1456, 0.7799], ["O", 0.2503, 0.8841, 0.7454], ["O", 0.1621, 0.3536, 0.9601], ["O", 0.9862, 0.3375, 0.9088], ["Mg", 0.8706, 0.7229, 0.7207], ["O", 0.9341, 0.8367, 0.8256], ["Mg", 0.206, 0.0369, 0.7603], ["O", 0.6949, 0.8536, 0.6453], ["Mg", 0.6789, 0.3496, 0.7154], ["O", 0.1645, 0.1766, 0.737], ["O", 0.1867, 0.4807, 0.6976], ["O", 0.3878, 0.6943, 0.9613], ["O", 0.6922, 0.2159, 0.9075], ["Al", 0.9813, 0.8337, 0.6593], ["O", 0.4456, 0.4798, 0.7597], ["N", 0.0099, 0.498, 0.9608], ["N", 0.2182, 0.6384, 0.9084], ["O", 0.7141, 0.726, 0.7431], ["Al", 0.0256, 0.0107, 0.8875], ["N", 0.4992, 0.0134, 0.649], ["O", 0.5417, 0.0117, 0.9595], ["O", 0.023, 0.8526, 0.8798], ["O", 0.2296, 0.3117, 0.8159], ["Mg", 0.3005, 0.5192, 0.7791], ["O", 0.3183, 0.331, 0.6924], ["Mg", 0.6953, 0.8608, 0.7189], ["O", 0.39, 0.7234, 0.8566], ["O", 0.0316, 0.3067, 0.7397], ["Al", 0.8573, 0.9958, 0.669], ["O", 0.5459, 0.1521, 0.8422], ["Al", 0.5, 0.6669, 0.8421], ["Al", 0.0738, 0.8372, 0.843], ["Al", 0.3596, 0.7879, 0.8888], ["Al", 0.5938, 0.5049, 0.8842], ["Mg", 0.6826, 0.6797, 0.6663], ["Al", 0.86, 0.0102, 0.9461], ["Mg", 0.3475, 0.5017, 0.6655], ["Mg", 0.17, 0.0092, 0.9435], ["Mg", 0.8837, 0.8348, 0.7834], ["Mg", 0.6891, 0.1718, 0.6647], ["O", 0.3361, 0.1579, 0.9616], ["O", 0.3345, 0.7992, 0.6938], ["Mg", 0.4917, 0.3269, 0.9476], ["Mg", 0.6767, 0.3598, 0.8321], ["O", 0.009, 0.9977, 0.6429], ["O", 0.947, 0.7219, 0.7617], ["O", 0.2495, 0.0094, 0.6925], ["O", 0.9332, 0.5801, 0.9153], ["Al", 0.1397, 0.4661, 0.8887], ["O", 0.9965, 0.9973, 0.9621], ["O", 0.3467, 0.6675, 0.6457], ["Mg", 0.6607, 0.6653, 0.946], ["O", 0.1739, 0.1138, 0.9087], ["Mg", 0.5149, 0.8494, 0.667], ["O", 0.0563, 0.685, 0.7067], ["O", 0.511, 0.2136, 0.6928], ["N", 0.0227, 0.3949, 0.8543], ["O", 0.0079, 0.0927, 0.8562], ["O", 0.1069, 0.7006, 0.8362], ["Mg", 0.6039, 0.6827, 0.7794], ["O", 0.1753, 0.3465, 0.6417], ["Mg", 0.5268, 0.3623, 0.6646], ["O", 0.3463, 0.1795, 0.6449], ["O", 0.4888, 0.5003, 0.9603], ["O", 0.0525, 0.0301, 0.7822], ["O", 0.7376, 0.0349, 0.8643], ["Mg", 0.0926, 0.6786, 0.7525], ["Al", 0.0153, 0.5229, 0.8279], ["Mg", 0.1745, 0.1781, 0.6613], ["N", 0.0107, 0.1856, 0.6846], ["Al", 0.3063, 0.2774, 0.8947], ["O", 0.8409, 0.0443, 0.7462], ["O", 0.8524, 0.1825, 0.6422], ["O", 0.5517, 0.8802, 0.7488], ["Al", 0.0942, 0.3452, 0.8208], ["O", 0.9765, 0.2246, 0.7953], ["O", 0.7349, 0.8921, 0.7945], ["O", 0.8468, 0.6677, 0.644]]}, "structure_after_r2scan": {"lattice_angstrom": [[9.567, 5.524, 0.0], [-9.567, 5.524, 0.0], [0.0, 0.0, 46.385]], "sites_fractional": [["Ga", 0.0009, 0.497, 0.6056], ["Ga", 0.1616, 0.8314, 0.6067], ["Ga", 0.9998, 0.0004, 0.6024], ["Ga", 0.1701, 0.337, 0.6018], ["Ga", 0.3379, 0.6682, 0.6057], ["Ga", 0.3358, 0.1669, 0.6044], ["Ga", 0.5021, 0.5022, 0.6051], ["Ga", 0.6699, 0.837, 0.6056], ["Ga", 0.4964, 0.0002, 0.6086], ["Ga", 0.6672, 0.3315, 0.6051], ["Ga", 0.8327, 0.6642, 0.6037], ["Ga", 0.8317, 0.1669, 0.6024], ["N", 0.1668, 0.6664, 0.5927], ["N", 0.3285, 0.9964, 0.5919], ["N", 0.1691, 0.1677, 0.5906], ["N", 0.3375, 0.5032, 0.5903], ["N", 0.5021, 0.8364, 0.592], ["N", 0.5016, 0.3346, 0.5912], ["N", 0.668, 0.6684, 0.5911], ["N", 0.8344, 0.0013, 0.5901], ["N", 0.663, 0.1645, 0.5908], ["N", 0.8358, 0.4985, 0.5913], ["N", 0.9988, 0.8321, 0.5905], ["N", 0.0012, 0.3348, 0.5899], ["Ga", 0.167, 0.6669, 0.5499], ["Ga", 0.3331, 0.999, 0.5498], ["Ga", 0.1676, 0.1668, 0.5486], ["Ga", 0.3349, 0.5016, 0.5487], ["Ga", 0.5006, 0.8347, 0.5499], ["Ga", 0.5005, 0.3339, 0.5492], ["Ga", 0.6667, 0.6673, 0.5492], ["Ga", 0.8328, 0.9996, 0.5485], ["Ga", 0.665, 0.1658, 0.5492], ["Ga", 0.8338, 0.4994, 0.5492], ["Ga", 0.0005, 0.8329, 0.5487], ["Ga", 1.0, 0.334, 0.5483], ["N", 0.0, 0.5, 0.5351], ["N", 0.1667, 0.8333, 0.5351], ["N", 0.0, 0.0, 0.5351], ["N", 0.1667, 0.3333, 0.5351], ["N", 0.3333, 0.6667, 0.5351], ["N", 0.3333, 0.1667, 0.5351], ["N", 0.5, 0.5, 0.5351], ["N", 0.6667, 0.8333, 0.5351], ["N", 0.5, 0.0, 0.5351], ["N", 0.6667, 0.3333, 0.5351], ["N", 0.8333, 0.6667, 0.5351], ["N", 0.8333, 0.1667, 0.5351], ["Ga", 0.0, 0.5, 0.4929], ["Ga", 0.1667, 0.8333, 0.4929], ["Ga", 0.0, 0.0, 0.4929], ["Ga", 0.1667, 0.3333, 0.4929], ["Ga", 0.3333, 0.6667, 0.4929], ["Ga", 0.3333, 0.1667, 0.4929], ["Ga", 0.5, 0.5, 0.4929], ["Ga", 0.6667, 0.8333, 0.4929], ["Ga", 0.5, 0.0, 0.4929], ["Ga", 0.6667, 0.3333, 0.4929], ["Ga", 0.8333, 0.6667, 0.4929], ["Ga", 0.8333, 0.1667, 0.4929], ["N", 0.1667, 0.6667, 0.4791], ["N", 0.3333, 1.0, 0.4791], ["N", 0.1667, 0.1667, 0.4791], ["N", 0.3333, 0.5, 0.4791], ["N", 0.5, 0.8333, 0.4791], ["N", 0.5, 0.3333, 0.4791], ["N", 0.6667, 0.6667, 0.4791], ["N", 0.8333, 1.0, 0.4791], ["N", 0.6667, 0.1667, 0.4791], ["N", 0.8333, 0.5, 0.4791], ["N", 0.0, 0.8333, 0.4791], ["N", 1.0, 0.3333, 0.4791], ["Ga", 0.1667, 0.6667, 0.4369], ["Ga", 0.3333, 1.0, 0.4369], ["Ga", 0.1667, 0.1667, 0.4369], ["Ga", 0.3333, 0.5, 0.4369], ["Ga", 0.5, 0.8333, 0.4369], ["Ga", 0.5, 0.3333, 0.4369], ["Ga", 0.6667, 0.6667, 0.4369], ["Ga", 0.8333, 1.0, 0.4369], ["Ga", 0.6667, 0.1667, 0.4369], ["Ga", 0.8333, 0.5, 0.4369], ["Ga", 0.0, 0.8333, 0.4369], ["Ga", 1.0, 0.3333, 0.4369], ["N", 0.0, 0.5, 0.4231], ["N", 0.1667, 0.8333, 0.4231], ["N", 0.0, 0.0, 0.4231], ["N", 0.1667, 0.3333, 0.4231], ["N", 0.3333, 0.6667, 0.4231], ["N", 0.3333, 0.1667, 0.4231], ["N", 0.5, 0.5, 0.4231], ["N", 0.6667, 0.8333, 0.4231], ["N", 0.5, 0.0, 0.4231], ["N", 0.6667, 0.3333, 0.4231], ["N", 0.8333, 0.6667, 0.4231], ["N", 0.8333, 0.1667, 0.4231], ["Ga", 0.0, 0.5, 0.3809], ["Ga", 0.1667, 0.8333, 0.3809], ["Ga", 0.0, 0.0, 0.3809], ["Ga", 0.1667, 0.3333, 0.3809], ["Ga", 0.3333, 0.6667, 0.3809], ["Ga", 0.3333, 0.1667, 0.3809], ["Ga", 0.5, 0.5, 0.3809], ["Ga", 0.6667, 0.8333, 0.3809], ["Ga", 0.5, 0.0, 0.3809], ["Ga", 0.6667, 0.3333, 0.3809], ["Ga", 0.8333, 0.6667, 0.3809], ["Ga", 0.8333, 0.1667, 0.3809], ["N", 0.1667, 0.6667, 0.3671], ["N", 0.3333, 1.0, 0.3671], ["N", 0.1667, 0.1667, 0.3671], ["N", 0.3333, 0.5, 0.3671], ["N", 0.5, 0.8333, 0.3671], ["N", 0.5, 0.3333, 0.3671], ["N", 0.6667, 0.6667, 0.3671], ["N", 0.8333, 1.0, 0.3671], ["N", 0.6667, 0.1667, 0.3671], ["N", 0.8333, 0.5, 0.3671], ["N", 0.0, 0.8333, 0.3671], ["N", 1.0, 0.3333, 0.3671], ["H", 0.3333, 1.0, 0.3451], ["H", 0.1667, 0.1667, 0.3451], ["H", 0.3333, 0.5, 0.3451], ["H", 0.5, 0.8333, 0.3451], ["H", 0.6667, 0.6667, 0.3451], ["H", 0.6667, 0.1667, 0.3451], ["H", 0.8333, 0.5, 0.3451], ["H", 0.0, 0.8333, 0.3451], ["H", 1.0, 0.3333, 0.3451], ["Ga", 0.0043, 0.4996, 0.0002], ["Ga", 0.1622, 0.8253, 0.9962], ["Ga", 0.0001, 0.9988, 0.0013], ["Ga", 0.1647, 0.3331, 0.9993], ["Ga", 0.3362, 0.6678, 0.0002], ["Ga", 0.3292, 0.1621, 0.0001], ["Ga", 0.4942, 0.4995, 0.0001], ["Ga", 0.6677, 0.8363, 0.002], ["Ga", 0.4999, 0.0024, 0.0004], ["Ga", 0.6654, 0.3314, 0.0021], ["Ga", 0.8305, 0.6672, 0.0012], ["Ga", 0.8337, 0.1666, 0.9998], ["N", 0.1704, 0.6687, 0.0135], ["N", 0.3291, 0.9934, 0.0126], ["N", 0.1659, 0.1675, 0.0139], ["N", 0.3299, 0.4993, 0.0141], ["N", 0.5018, 0.837, 0.014], ["N", 0.498, 0.3328, 0.0135], ["N", 0.6616, 0.6673, 0.0142], ["N", 0.8334, 0.0004, 0.0144], ["N", 0.6664, 0.1657, 0.0143], ["N", 0.833, 0.4992, 0.0141], ["N", 0.0016, 0.8317, 0.0135], ["N", 0.9984, 0.3302, 0.0147], ["Ga", 0.1674, 0.6678, 0.0555], ["Ga", 0.332, 0.9982, 0.0552], ["Ga", 0.1668, 0.1677, 0.0558], ["Ga", 0.3324, 0.4997, 0.0559], ["Ga", 0.5, 0.8338, 0.0562], ["Ga", 0.4995, 0.3334, 0.0559], ["Ga", 0.6659, 0.6666, 0.0563], ["Ga", 0.8338, 0.0007, 0.0564], ["Ga", 0.6671, 0.1663, 0.0563], ["Ga", 0.8339, 0.5, 0.056], ["Ga", 0.0013, 0.8332, 0.0557], ["Ga", 0.0001, 0.333, 0.056], ["N", 0.0, 0.5, 0.0698], ["N", 0.1667, 0.8333, 0.0698], ["N", 0.0, 0.0, 0.0698], ["N", 0.1667, 0.3333, 0.0698], ["N", 0.3333, 0.6667, 0.0698], ["N", 0.3333, 0.1667, 0.0698], ["N", 0.5, 0.5, 0.0698], ["N", 0.6667, 0.8333, 0.0698], ["N", 0.5, 0.0, 0.0698], ["N", 0.6667, 0.3333, 0.0698], ["N", 0.8333, 0.6667, 0.0698], ["N", 0.8333, 0.1667, 0.0698], ["Ga", 0.0, 0.5, 0.112], ["Ga", 0.1667, 0.8333, 0.112], ["Ga", 0.0, 0.0, 0.112], ["Ga", 0.1667, 0.3333, 0.112], ["Ga", 0.3333, 0.6667, 0.112], ["Ga", 0.3333, 0.1667, 0.112], ["Ga", 0.5, 0.5, 0.112], ["Ga", 0.6667, 0.8333, 0.112], ["Ga", 0.5, 0.0, 0.112], ["Ga", 0.6667, 0.3333, 0.112], ["Ga", 0.8333, 0.6667, 0.112], ["Ga", 0.8333, 0.1667, 0.112], ["N", 0.1667, 0.6667, 0.1258], ["N", 0.3333, 1.0, 0.1258], ["N", 0.1667, 0.1667, 0.1258], ["N", 0.3333, 0.5, 0.1258], ["N", 0.5, 0.8333, 0.1258], ["N", 0.5, 0.3333, 0.1258], ["N", 0.6667, 0.6667, 0.1258], ["N", 0.8333, 1.0, 0.1258], ["N", 0.6667, 0.1667, 0.1258], ["N", 0.8333, 0.5, 0.1258], ["N", 0.0, 0.8333, 0.1258], ["N", 1.0, 0.3333, 0.1258], ["Ga", 0.1667, 0.6667, 0.168], ["Ga", 0.3333, 1.0, 0.168], ["Ga", 0.1667, 0.1667, 0.168], ["Ga", 0.3333, 0.5, 0.168], ["Ga", 0.5, 0.8333, 0.168], ["Ga", 0.5, 0.3333, 0.168], ["Ga", 0.6667, 0.6667, 0.168], ["Ga", 0.8333, 1.0, 0.168], ["Ga", 0.6667, 0.1667, 0.168], ["Ga", 0.8333, 0.5, 0.168], ["Ga", 0.0, 0.8333, 0.168], ["Ga", 1.0, 0.3333, 0.168], ["N", 0.0, 0.5, 0.1818], ["N", 0.1667, 0.8333, 0.1818], ["N", 0.0, 0.0, 0.1818], ["N", 0.1667, 0.3333, 0.1818], ["N", 0.3333, 0.6667, 0.1818], ["N", 0.3333, 0.1667, 0.1818], ["N", 0.5, 0.5, 0.1818], ["N", 0.6667, 0.8333, 0.1818], ["N", 0.5, 0.0, 0.1818], ["N", 0.6667, 0.3333, 0.1818], ["N", 0.8333, 0.6667, 0.1818], ["N", 0.8333, 0.1667, 0.1818], ["Ga", 0.0, 0.5, 0.224], ["Ga", 0.1667, 0.8333, 0.224], ["Ga", 0.0, 0.0, 0.224], ["Ga", 0.1667, 0.3333, 0.224], ["Ga", 0.3333, 0.6667, 0.224], ["Ga", 0.3333, 0.1667, 0.224], ["Ga", 0.5, 0.5, 0.224], ["Ga", 0.6667, 0.8333, 0.224], ["Ga", 0.5, 0.0, 0.224], ["Ga", 0.6667, 0.3333, 0.224], ["Ga", 0.8333, 0.6667, 0.224], ["Ga", 0.8333, 0.1667, 0.224], ["N", 0.1667, 0.6667, 0.2378], ["N", 0.3333, 1.0, 0.2378], ["N", 0.1667, 0.1667, 0.2378], ["N", 0.3333, 0.5, 0.2378], ["N", 0.5, 0.8333, 0.2378], ["N", 0.5, 0.3333, 0.2378], ["N", 0.6667, 0.6667, 0.2378], ["N", 0.8333, 1.0, 0.2378], ["N", 0.6667, 0.1667, 0.2378], ["N", 0.8333, 0.5, 0.2378], ["N", 0.0, 0.8333, 0.2378], ["N", 1.0, 0.3333, 0.2378], ["H", 0.3333, 1.0, 0.2598], ["H", 0.1667, 0.1667, 0.2598], ["H", 0.3333, 0.5, 0.2598], ["H", 0.5, 0.8333, 0.2598], ["H", 0.6667, 0.6667, 0.2598], ["H", 0.6667, 0.1667, 0.2598], ["H", 0.8333, 0.5, 0.2598], ["H", 0.0, 0.8333, 0.2598], ["H", 1.0, 0.3333, 0.2598], ["Mg", 0.8528, 0.3073, 0.7779], ["Mg", 0.1052, 0.0942, 0.8215], ["O", 0.7961, 0.6434, 0.963], ["Mg", 0.4871, 0.1041, 0.797], ["Mg", 0.5582, 0.549, 0.7235], ["Al", 0.2051, 0.8415, 0.7069], ["O", 0.3721, 0.8932, 0.7952], ["Mg", 0.3082, 0.5091, 0.9371], ["Al", 0.9955, 0.335, 0.9466], ["O", 0.6729, 0.3376, 0.6448], ["Mg", 0.579, 0.0691, 0.8757], ["Al", 0.0885, 0.6461, 0.9343], ["O", 0.1246, 0.5096, 0.805], ["O", 0.2048, 0.9871, 0.832], ["Mg", 0.8297, 0.4931, 0.6651], ["O", 0.2568, 0.6505, 0.7537], ["Mg", 0.8476, 0.1607, 0.7126], ["O", 0.3627, 0.9513, 0.8803], ["Al", 0.3507, 0.0695, 0.8553], ["O", 0.1439, 0.8111, 0.9553], ["Mg", 0.3813, 0.3508, 0.8313], ["O", 0.1197, 0.8053, 0.6468], ["Al", 0.6788, 0.9901, 0.7707], ["Al", 0.3881, 0.071, 0.6674], ["N", 0.8618, 0.8414, 0.6882], ["Al", 0.0061, 0.3121, 0.6583], ["Al", 0.7965, 0.537, 0.774], ["O", 0.2414, 0.3996, 0.8979], ["O", 0.642, 0.4215, 0.752], ["N", 0.728, 0.4984, 0.8657], ["O", 0.657, 0.3123, 0.9604], ["Mg", 0.8971, 0.1829, 0.8765], ["Mg", 0.8507, 0.6727, 0.8932], ["O", 0.6674, 0.6614, 0.9047], ["O", 0.4694, 0.5079, 0.8567], ["Al", 0.1395, 0.2901, 0.7112], ["O", 0.7033, 0.6032, 0.7958], ["O", 0.4239, 0.6369, 0.8062], ["Al", 0.3649, 0.8363, 0.76], ["Mg", 0.2831, 0.7241, 0.8194], ["Mg", 0.8279, 0.4015, 0.8899], ["Mg", 0.3294, 0.1842, 0.7161], ["O", 0.9052, 0.4733, 0.7531], ["Mg", 0.6759, 0.8537, 0.8879], ["O", 0.7048, 0.0002, 0.6895], ["O", 0.4653, 0.3621, 0.9078], ["Al", 0.5114, 0.8469, 0.9462], ["N", 0.8347, 0.1629, 0.9577], ["O", 0.5053, 0.6636, 0.6963], ["Mg", 0.8246, 0.4969, 0.9508], ["O", 0.5066, 0.5088, 0.645], ["O", 0.6594, 0.7655, 0.8502], ["O", 0.8336, 0.4454, 0.8074], ["O", 0.4957, 0.3113, 0.8058], ["Mg", 0.3348, 0.6455, 0.7151], ["O", 0.8623, 0.9796, 0.9089], ["Mg", 0.7443, 0.6548, 0.8351], ["Al", 0.0009, 0.1468, 0.7615], ["O", 0.6821, 0.5132, 0.6942], ["Al", 0.6751, 0.1708, 0.9436], ["O", 0.3833, 0.1725, 0.7574], ["Mg", 0.7881, 0.9505, 0.8328], ["Mg", 0.1738, 0.6606, 0.6635], ["O", 0.6767, 0.8533, 0.9584], ["Mg", 0.9977, 0.4509, 0.7183], ["O", 0.3243, 0.2123, 0.8619], ["O", 0.5112, 0.8454, 0.9089], ["O", 0.8183, 0.3209, 0.6965], ["O", 0.0024, 0.4776, 0.6476], ["Al", 0.4777, 0.3473, 0.7698], ["O", 0.6648, 0.1379, 0.7794], ["O", 0.2313, 0.8744, 0.7449], ["O", 0.155, 0.3516, 0.9598], ["O", 0.9735, 0.3326, 0.909], ["Mg", 0.8554, 0.7164, 0.7208], ["O", 0.9156, 0.8309, 0.8254], ["Mg", 0.1854, 0.0268, 0.7605], ["O", 0.6879, 0.8497, 0.6452], ["Mg", 0.6707, 0.3462, 0.7161], ["O", 0.1461, 0.1645, 0.7366], ["O", 0.1737, 0.4736, 0.6966], ["O", 0.3806, 0.6907, 0.9611], ["O", 0.6813, 0.2098, 0.9071], ["Al", 0.973, 0.8284, 0.6595], ["O", 0.4236, 0.4711, 0.759], ["N", 0.0013, 0.4946, 0.9605], ["N", 0.2049, 0.6312, 0.908], ["O", 0.6975, 0.7201, 0.7431], ["Al", 0.0112, 0.006, 0.8874], ["N", 0.4913, 0.0093, 0.6487], ["O", 0.5346, 0.0086, 0.9594], ["O", 0.0059, 0.8472, 0.8795], ["O", 0.2081, 0.3077, 0.8148], ["Mg", 0.2772, 0.5063, 0.7794], ["O", 0.3067, 0.3238, 0.6926], ["Mg", 0.6805, 0.8561, 0.7193], ["O", 0.3732, 0.7202, 0.8563], ["O", 0.0222, 0.3023, 0.7395], ["Al", 0.8492, 0.9904, 0.6695], ["O", 0.5256, 0.1453, 0.8418], ["Al", 0.4811, 0.6608, 0.842], ["Al", 0.0554, 0.8318, 0.8427], ["Al", 0.3445, 0.7834, 0.8889], ["Al", 0.5774, 0.4992, 0.884], ["Mg", 0.6737, 0.6749, 0.6665], ["Al", 0.8512, 0.0066, 0.9459], ["Mg", 0.3391, 0.4972, 0.6658], ["Mg", 0.1608, 0.0035, 0.943], ["Mg", 0.8633, 0.8269, 0.7832], ["Mg", 0.6817, 0.1676, 0.6646], ["O", 0.3273, 0.1524, 0.9612], ["O", 0.3204, 0.7903, 0.6937], ["Mg", 0.4814, 0.3212, 0.9468], ["Mg", 0.6546, 0.3529, 0.8317], ["O", 0.0019, 0.9922, 0.6427], ["O", 0.9282, 0.7138, 0.7617], ["O", 0.2393, 0.0016, 0.6919], ["O", 0.9209, 0.5755, 0.9149], ["Al", 0.1238, 0.4599, 0.8881], ["O", 0.9878, 0.993, 0.9617], ["O", 0.3387, 0.6628, 0.6453], ["Mg", 0.6515, 0.6616, 0.9457], ["O", 0.1601, 0.1073, 0.9086], ["Mg", 0.5052, 0.8439, 0.6671], ["O", 0.0414, 0.676, 0.7062], ["O", 0.5014, 0.2093, 0.6931], ["N", 0.0022, 0.3896, 0.8543], ["O", 0.9924, 0.0882, 0.8564], ["O", 0.0866, 0.6943, 0.8358], ["Mg", 0.5826, 0.6756, 0.7793], ["O", 0.1674, 0.3413, 0.6416], ["Mg", 0.5194, 0.3582, 0.6649], ["O", 0.3394, 0.1755, 0.6449], ["O", 0.4812, 0.4952, 0.96], ["O", 0.033, 0.024, 0.7823], ["O", 0.7201, 0.0287, 0.864], ["Mg", 0.0722, 0.669, 0.7528], ["Al", 0.9933, 0.5166, 0.8278], ["Mg", 0.1658, 0.1723, 0.6616], ["N", 0.0001, 0.179, 0.6843], ["Al", 0.2902, 0.2709, 0.8942], ["O", 0.8227, 0.0409, 0.7463], ["O", 0.8454, 0.1813, 0.6418], ["O", 0.5324, 0.873, 0.7483], ["Al", 0.0704, 0.3377, 0.8207], ["O", 0.9535, 0.2173, 0.7951], ["O", 0.7128, 0.8847, 0.7941], ["O", 0.8384, 0.6632, 0.6439]]}, "definitions": "The barrier for holes is the channel's valence edge less the insulator's, and that for electrons is the insulator's conduction edge less the channel's. By our own rule, the glass's valence edge passes over one filled level for every 20 anions, which in oxides usually puts it 0.2 to 0.7 eV under the highest, and with nitrogen can put it further. Its conduction edge passes over up to as many empty levels that are spread over fewer than ten atoms.", "run_times": ["r²SCAN and HSE06 on the channel's crystal (4 atoms): 11 s on 16 vCPUs (Intel Xeon).", "melt, quench and vibrations of the glass with PET-MAD, 6 runs (129 atoms): 2,549 to 3,671 s each on 4 vCPUs (AMD EPYC).", "r²SCAN relaxation of the glass in the DFT code, 6 runs (129 atoms): 149 to 691 s each on 16 vCPUs (Intel Xeon).", "levels of the glass in the DFT code, once with HSE06 and twice with dielectric-dependent PBE0, 6 runs (129 atoms): 318 to 436 s each on 16 vCPUs (Intel Xeon).", "melt and quench of the insulator on the channel with PET-MAD, 10 runs (316 atoms): 1,097 to 2,435 s each on 16 vCPUs (AMD EPYC, Intel Xeon).", "r²SCAN relaxation of the stack in the DFT code, 10 runs (406 atoms): 398 to 680 s each on 16 vCPUs (Intel Xeon)."]}